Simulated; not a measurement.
{"formula": "V6GeSb", "space_group": "Pm-3", "property": "relaxed structure and formation energy", "method": {"name": "r²SCAN", "program": "dft", "known_error": "On alloys and other crystals with few anions or none in our tests, it missed measured formation enthalpies by 0.05 eV per atom and volumes by 1.5% on average. Its competing phases and elements may have used any of our builds. Put on one zero, their energies agreed within 0.13 meV per atom in nine of ten, but about one magnetic run in fifty ended in another state."}, "notes": ["A learned potential took the relaxation's first steps, and DFT finished it. No distortion of lower symmetry was looked for, except any that an order of spins or orbitals brings, so the crystal may be unstable against one.", "The values with spin–orbit coupling rest on a further run, with no atom moved. All the others leave it out.", "The hull is built from a list of measured and predicted phases of these elements, in the same method. Most of those were relaxed by a learned potential and then loosely by DFT, which in a few left the potential's cell as it was.", "In our tests the cohesive energies of 22 transition metals missed by 0.4 eV per atom on average, and a compound carries its elements' errors in proportion.", "The states at the Fermi level are averaged over about 0.1 eV.", "The formation energy is relative to bcc V, diamond Ge and rhombohedral Sb.", "Our list of phases has no other structure of this formula, so none was compared."], "structure": {"cell": {"a": 4.826}, "sites": [["V", "6f", 0.2405, 0, 0.5], ["Ge", "1a", 0, 0, 0], ["Sb", "1b", 0.5, 0.5, 0.5]], "relaxed_in": "r²SCAN", "before_relaxation": {"source": "a calculated one, made by putting other elements into a structure from the Materials Project or the Crystallography Open Database and relaxing it with the learned potential PET-OMat", "space_group": "Pm-3", "cell": {"a": 4.854}, "sites": [["V", "6f", 0.2403, 0, 0.5], ["Ge", "1a", 0, 0, 0], ["Sb", "1b", 0.5, 0.5, 0.5]]}}, "values": {"formation_energy_eV_per_atom": -0.315, "energy_above_hull_meV_per_atom": 16, "cohesive_energy_eV_per_atom": 4.62, "band_gap_eV": 0.0, "states_at_fermi_level_per_eV_per_atom": 1.0, "unenhanced_sommerfeld_coefficient_mJ_per_K2_per_mol_of_atoms": 2.37, "density_g_per_cm3": 7.39, "volume_Å3_per_atom": 14.05, "magnetic_order": "none", "formation_energy_with_spin_orbit_eV_per_atom": -0.314, "band_gap_with_spin_orbit_eV": 0.0, "states_at_fermi_level_with_spin_orbit_per_eV_per_atom": 1.0, "dimensions_of_bonding": 3, "is_polar": false, "nearest_neighbours_Å": {"V–V": 2.32, "V–Ge": 2.68, "V–Sb": 2.72}, "neighbours": {"V": "10 V (1 at 2.32, 1 at 2.50 and 8 at 2.96 Å), 2 Ge at 2.68 Å and 2 Sb at 2.72 Å", "Ge": "12 V at 2.68 Å [distorted icosahedron]", "Sb": "12 V at 2.72 Å [icosahedron]"}, "lowest_mixture_of_other_formulas": [{"formula": "V3Ge", "space_group": "Pm-3n", "share_of_atoms": 0.5, "formation_energy_eV_per_atom": -0.384, "structure_is_from": "the Materials Project"}, {"formula": "V3Sb", "space_group": "Pm-3n", "share_of_atoms": 0.5, "formation_energy_eV_per_atom": -0.278, "structure_is_from": "the Materials Project"}], "energy_above_that_mixture_meV_per_atom": 16}, "notes_on_the_results": {"notes": ["The relaxed crystal is itself among the listed phases, one from OQMD.", "No lower state came from starting with parallel or opposed spins."]}, "run_times": {"relaxation_and_ground_state": ["The learned potential PET-OMat, first guess at the structure, which DFT may not use (8 atoms): 12 s on 4 vCPUs (Intel Xeon).", "r²SCAN single point, 9 runs (8 atoms): from 6 s (250 k-points, light settings) to 19 s (250 k-points, spin-polarised, light settings) on 4 vCPUs (AMD EPYC), summing to 84 s.", "r²SCAN single point, 3 runs (16 atoms, spin-polarised, light settings): from 7 s (5×5×5 k-mesh) to 17 s (216 k-points) on 16 vCPUs (AMD EPYC), summing to 31 s.", "r²SCAN relaxation (8 atoms, 432 k-points, 6 steps): 14 s on 4 vCPUs (AMD EPYC).", "r²SCAN single point with band energies (8 atoms, 432 k-points, bands at 121 k-points): 12 s on 4 vCPUs (AMD EPYC).", "r²SCAN single point with density of states (8 atoms, 250 k-points, 2,000-point k-mesh for the density of states): 12 s on 4 vCPUs (AMD EPYC).", "r²SCAN+SOC single point with density of states (8 atoms, 250 k-points, 2,000-point k-mesh for the density of states): 12 s on 16 vCPUs (AMD EPYC).", "Together these used 20 vCPU-minutes."]}}